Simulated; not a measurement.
{"formula": "BaIn6Sn", "space_group": "P4/mmm", "property": "orbital make-up of the electronic states", "method": {"name": "r²SCAN, with Löwdin's projections of the states", "program": "our DFT code", "known_error": "In our tests on 61 crystals, our DFT code and VASP agreed within 0.05 eV on a centre and 1 point on a share nine times in ten, but another choice of orbitals often changes a share by 10 to 60% of itself, and typically moves a centre by 0.1 eV, or by 0.3 for an early metal's d and 0.7 for a metal's p."}, "notes": ["Our DFT code projects the states on free atoms' orbitals, made orthogonal by Löwdin's method, and our own script averages over energy, so counts and shares are approximate.", "A shell's centre is the mean energy of the middle 80% of its filled states, over all its element's atoms, and its marks are the means around their 10% and 90% points. Its count includes its share of the bonds, so a formally empty shell has one too.", "Energies are from the Fermi level, and states are counted down to −17 eV. A shell may have gaps between its marks, so its centre is a mean and needn't be a level. Weight in a distant band can pull a mark far out, and the centre too.", "Densities of states are of both spins, and are converged to about 5%, except beside narrow peaks and in dips. Those at the Fermi level are averaged over about 0.1 eV, so beside a steep edge they take in its tail.", "The rest of the states lies in shells that aren't named, such as most elements' outer s, or in no orbital, as between the atoms. Most metals' empty p shells aren't projected on, so their neighbours' counts and shares take in part of that weight.", "The empty d shell of Ba is projected on for the shares, and not for the counts.", "The d shell of Ba is wide enough to take in part of the neighbours' states, so its weight at the Fermi level can be too high.", "These states are calculated without spin–orbit coupling, which would split Ba 5p, In 5p and Sn 5p.", "The remaining notes are on the crystal's structure and ground state.", "r²SCAN puts grey tin, the reference for Sn, about 0.1 eV per atom too far below white tin, the metal (against the real difference in Mehl et al., arXiv:2010.07168). So a metal's formation energy can be about 0.1 eV too high for each Sn atom, as our fit to measured intermetallics also finds, with a wide scatter. That changes its energy above the hull only where elemental Sn is a competing phase."], "values": {"filled_shells": {"Ba 5p": {"electrons_per_atom": 6.0, "centre_eV": -14.66, "lower_mark_eV": -14.8, "upper_mark_eV": -14.6}, "In 5s": {"electrons_per_atom": 1.2, "centre_eV": -5.52, "lower_mark_eV": -8.5, "upper_mark_eV": -1.9}, "In 5p": {"electrons_per_atom": 2.1, "centre_eV": -3.09, "lower_mark_eV": -7.8, "upper_mark_eV": -0.7}, "Sn 5s": {"electrons_per_atom": 1.4, "centre_eV": -7.36, "lower_mark_eV": -9.8, "upper_mark_eV": -2.6}, "Sn 5p": {"electrons_per_atom": 2.6, "centre_eV": -3.37, "lower_mark_eV": -7.2, "upper_mark_eV": -0.8}}, "states_at_the_fermi_level_per_eV_per_atom": 0.39, "mean_states_per_eV_per_atom_in_ranges_from_the_fermi_level": {"−1.5 to 0 eV": 0.4, "−0.3 to 0 eV": 0.33, "0 to 0.3 eV": 0.42, "0 to 1.5 eV": 0.47}, "shares_at_the_fermi_level_percent": {"In 5p": 58, "In 5s": 17, "Sn 5p": 10, "Ba 5d": 10, "Sn 5s": 2, "the rest": 4}, "states_at_the_fermi_level_per_eV_per_atom_of_its_element": {"Ba 5d": 0.31, "In 5s": 0.087, "In 5p": 0.3, "Sn 5s": 0.067, "Sn 5p": 0.32}}, "structure": {"cell": {"a": 5.363, "c": 8.423}, "sites": [["Ba", "1a", 0, 0, 0], ["In", "2h", 0.5, 0.5, 0.1684], ["In", "4i", 0, 0.5, 0.3206], ["Sn", "1b", 0, 0, 0.5]], "relaxed_in": "r²SCAN", "starting_structure": "a calculated one from the Alexandria database"}, "ground_state": {"method": "r²SCAN", "program": "our DFT code", "energy_above_hull_meV_per_atom": 28, "magnetic_order": "none"}, "notes_on_the_results": {"notes": ["Within 1.5 eV of the Fermi level the density of states, per eV and atom and averaged over about 0.1 eV, is highest (0.68) at −1.45 eV. Within 1.5 eV of the Fermi level it is lowest (0.26) at −0.30 eV."]}, "run_times": {"this_property": ["Our DFT code, r²SCAN single point with density of states, 2 runs (8 atoms, 245 k-points, 1,152-point k-mesh for the density of states): 18 to 21 s each on 16 vCPUs (AMD EPYC).", "Of these, the runs added for the analysis of the shells (methods run: r²SCAN) used 4.8 vCPU-minutes.", "Of these, the runs added for the analysis of the Fermi level (methods run: r²SCAN) used 5.6 vCPU-minutes.", "A calculation may also rest on runs that weren't added for it."]}}